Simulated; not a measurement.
{"formula": "Ce4GePo3", "space_group": "I4/mmm", "property": "plasma frequency and Fermi velocity", "method": {"name": "r²SCAN+rVV10", "program": "The DFT code and BoltzTraP2 26.3.1", "known_error": "In our tests on 28 metals, its plasma frequencies missed the measured ones by 13% in the median and were mostly too high, most of all in the magnets Fe and FeSn, at 1.7 and 2.6 times the measured."}, "notes": ["BoltzTraP2 interpolated the bands from 180 irreducible k-points. The sums over the Fermi surface are at 300 K, without spin–orbit coupling. The plasma frequency is Drude's, unscreened. All electrons are taken to have one mean free path λ, which isn't calculated. Correlations that make electrons heavier are left out.", "These are the figures of the magnetic order that is given, and can change much with that order.", "Where Ce's 4f states lie at the Fermi level, their correlation can make the real velocity and plasma frequency far lower.", "The remaining notes are on the crystal's structure and ground state.", "One compound that might be among its lowest competing phases, Ce₁₀Po₁₉ (structure by analogy, space group P4_2/n, with 58 atoms in its primitive cell), went uncalculated, so the energy above the hull may be too low.", "Nearly all the compounds of Po from which the hull is built are copies of like elements' compounds, so a missing competing phase is likelier than usual.", "r²SCAN leaves the 4f electron of trivalent Ce at the Fermi level, which can make an insulator a metal. A partly filled 4f shell has several states in r²SCAN, and a calculation can end in one that is up to 0.1 eV per atom above the lowest.", "r²SCAN+rVV10 can give a metal moments that are too large, or that the real one lacks, and can choose the wrong order."], "caution": "The crystal's structure or ground state is in some doubt; see the notes after the results.", "values": {"plasma_frequency_eV": 2.88, "rms_fermi_velocity_1e5_m_per_s": 3.98, "resistivity_times_mean_free_path_1e-16_ohm_m2": 25.4, "lowest_plasma_frequency_eV": 2.59, "highest_plasma_frequency_eV": 3.01, "resistivity_times_mean_free_path_along_best_axis_1e-16_ohm_m2": 23.0, "resistivity_times_mean_free_path_along_worst_axis_1e-16_ohm_m2": 31.8, "spin_polarisation_of_current_percent": -12}, "structure": {"cell": {"a": 6.463, "c": 12.99}, "sites": [["Ce", "4c", 0, 0.5, 0], ["Ce", "4e", 0, 0, 0.2311], ["Ge", "2a", 0, 0, 0], ["Po", "2b", 0, 0, 0.5], ["Po", "4d", 0, 0.5, 0.25]], "relaxed_in": "r²SCAN+rVV10", "starting_structure": "a calculated one, made by putting other elements into a structure from the Materials Project or the Crystallography Open Database, with its cell estimated from like compounds, by learned potentials and a fit to DFT's volumes"}, "ground_state": {"method": "r²SCAN+rVV10", "program": "dft", "energy_above_hull_meV_per_atom": 48, "magnetic_order": "ferromagnetic", "kind_of_order_is_decided_in_this_method": false}, "notes_on_the_results": {"notes": ["The plasma frequency is 3.01 eV in the ab plane and 2.59 along c, with a root mean square of 2.88.", "The resistivity times λ is 23.0 × 10⁻¹⁶ Ω m² in the ab plane and 31.8 along c, with a harmonic mean of 25.4.", "The mean plasma frequency is 1.91 eV for the majority spin and 2.16 eV for the minority spin, which add in squares. In these sums the two spins have 0.49 and 0.19 states per eV and atom, with root-mean-square velocities of 3.10 and 5.66 × 10⁵ m/s. With one relaxation time, the current's spin polarisation is 12%, in favour of the minority spin.", "The remaining notes are on the crystal's structure and ground state.", "The magnetic order is undecided, since the runs disagree on how the lowest states rank.", "The magnetic order is in doubt, since the runs that ranked the orders may have filled the orbitals differently.", "Spin–orbit coupling takes the ground state's density of states at the Fermi level from 0.71 to 1.12 per eV per atom. So large a change may come from a sharp peak, and is then unreliable."]}, "run_times": {"this_property": ["r²SCAN+rVV10 single point with band energies, 5 runs (8 atoms, 392 k-points, spin-polarised): from 3.3 min (bands at 30 k-points) to 5.3 min (bands at 320 k-points) on 16 vCPUs (Intel Xeon), summing to 21 min.", "BoltzTraP2, band interpolation and Boltzmann transport, 3 runs (8 atoms, 17 bands): from 5 s (180 irreducible k-points) to 6 s (84 irreducible k-points) on 4 vCPUs (AMD EPYC), summing to 17 s.", "Together these used 5.7 vCPU-hours."]}}